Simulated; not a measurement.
{"subject": "Diffusion of one Rh adatom on Rh(111) with Co in a quarter of its top layer", "series": ["Rh adatoms on Rh(111), with a solute in a quarter of its top layer, in which the solute changes"], "substrate": "The cell has Co₄Rh₆₀ and one adatom, in 10.69 × 10.69 Å at 60°, and is 22.1 Å high. It was cut from the fcc crystal (a = 3.780 Å in PBEsol), with close-packed rows along x, and its lowest 32 atoms are held. The added element's arrangement is a chosen model, p(2×2), and wasn't compared with others, such as mixed, clustered or misfitted ones. In PBEsol the slab's moments of over 0.3 μB are all parallel. The clean slab was relaxed in each semilocal method, also from one random shake, which found nothing lower by over 0.02 eV. No other reconstruction was tried, whatever the real face does.", "method": {"PBEsol": "Plane-wave PAW in the DFT code, with a cutoff of 420 eV (the middle of a smooth one), 3 × 3 k-points centred on Γ, Gaussian smearing of 0.15 eV extrapolated to zero, and a dipole correction. Spin is collinear, with a free moment. Each site and saddle is converged to 0.03 eV/Å on DFT's own forces, and each saddle's DFT curvature along its path is negative or nearly zero, unless a doubt says otherwise. Forces had an SCF tolerance of 1e-6 eV an atom, which is looser than the default. Each energy had the default, and the program's search for lower electronic states. In a magnetic slab that search keeps the order of the slab's moments.", "r²SCAN+rVV10": "Converged in the same way at its own lattice constant (+0.2%), with a cutoff of 510 eV. Its points began at PBEsol's, and it had no search of its own for other sites or paths.", "RPBE": "Converged in the same way at its own lattice constant (+1.9%), with a cutoff of 420 eV. Its points began at PBEsol's, and it had no search of its own for other sites or paths.", "search": "The learned potential PET-OMat-S v1.0.0 and then PET-MAD-S v1.6.0, corrected to this case's 13 PBEsol points, proposed the structures. From 9 unlike places it found 4 sites and traced 7 paths between sites, and 6 exchanges with one surface atom, of which DFT followed the lowest if it came within about 0.6 eV of the hops. Every energy here is DFT's, but which sites a saddle joins, and the stability of each point in other directions, rest on that corrected potential. An exchange that DFT didn't follow can still end far below the adatom's lowest site.", "left_out": "The energies have no zero-point or thermal part, and no spin–orbit coupling. The cell is neutral, and the surface has no defects but those named."}, "known_errors": ["No measurement on a strained, capped, alloyed or partly covered metal was compared. Against 87 measured barriers on flat faces, mostly of metals, r²SCAN+rVV10's median error is 26% (0.08 eV), more often too high than too low, which misses our mark of 20%. Between cases that share an adatom or a substrate and differ by over 0.1 eV, it has the right order in 169 of 186 pairs, with a mean error of 47% of the mean difference. The measurements have errors too, and those of different laboratories sometimes differ severalfold. On the 67 that all three have, the median errors are 25% in r²SCAN+rVV10, 26% in PBEsol and 19% in RPBE.", "Against 26 measured adsorption energies of metal atoms, nearly all on metals, r²SCAN+rVV10's median error is 26% (0.53 eV; always guessing the measured median gives 15%), and it binds too strongly in 21. That misses our mark of 10%.", "A harder search from other starts, begun on another potential, was made for 24 random cases of this sort. It changed none of 31 barriers by over 0.03 eV, and 2 more had a value in only one of the searches. Rearranged structures are only met by chance, and it met one over 0.1 eV below the usual search's lowest in 1 of those cases. In one its lowest site was 1.6 eV (20%) higher.", "In 15 random cases on flat metals, two more layers with a finer k-mesh and more vacuum changed barriers by a mean of 0.01 eV (2% of their mean size) and at most 0.03 eV, and adsorption energies by a mean of 0.04 eV (1% or less of their mean size) and at most 0.14 eV. In 1 case the larger cell gave no barrier. In one more the two cells' lowest sites were unlike structures, 2.8 eV apart.", "In 11 random cases on flat metals, a wider cell changed barriers by a mean of 0.01 eV (3% of their mean size) and at most 0.07 eV, and adsorption energies by a mean of 0.04 eV (1% of their mean size) and at most 0.11 eV. In one more the two cells' lowest sites were unlike structures, 1.1 eV apart."], "meanings": "An adsorption energy is from the clean slab and the free atom, and is negative where the atom binds. A barrier for hopping is the highest saddle on the lowest route that was found from the adatom's lowest site to a copy of it, less that site's energy. A structure counts as rearranged, and not as a site, if an atom of the slab has left its place, or if the adatom lies over 2 Å below where it would touch the slab from above (by covalent radii).", "doubts": ["Some of these results are doubtful; see the notes after them."], "energies_eV": {"barrier for hopping, in the easiest direction": {"PBEsol": 0.46, "r²SCAN+rVV10": 0.473, "RPBE": 0.397}, "adsorption energy": {"PBEsol": -5.283, "r²SCAN+rVV10": -4.603, "RPBE": -3.96}}, "agreement_between_methods": ["The barrier for hopping spans 0.076 eV among these 3 methods, or 17% of their mean size.", "The adsorption energy spans 1.323 eV among these 3 methods, or 29% of their mean size.", "They agree on the sign of each energy that more than one of them gives."], "rates_per_second": {"about": "At 25, 100, 250 and 400 °C, for crossing one copy of that saddle from the site that its barrier counts from, by transition-state theory with no tunnelling or recrossing. Every method takes PBEsol's prefactors, which treat the adatom alone, on a held slab, as a quantum harmonic oscillator. The prefactors haven't been checked against measurements, and an error of 0.1 eV in a barrier changes a rate 49-fold at 25 °C and 5.6-fold at 400 °C.", "hopping, in the easiest direction": {"prefactor": "2.3e12, 2.3e12, 2.3e12, 2.3e12 (from vibrations of 2.7, 3.3 and 5.5 THz at the site, and 3.6 and 5.9 THz across the saddle)", "PBEsol": "3.8e4, 1.4e6, 8.5e7, 8.2e8", "r²SCAN+rVV10": "2.3e4, 9.4e5, 6.3e7, 6.6e8", "RPBE": "4.5e5, 9.9e6, 3.4e8, 2.4e9", "fastest_over_slowest": "19, 11, 5.4, 3.7"}}, "routes_in_PBEsol": {"barrier for hopping, in the easiest direction": "Routes of this height span the whole plane. On the corrected potential one of them has 4 moves, of 1.2, 1.2, 1.8 and 1.8 Å, and advances by (5.3, 0.0) Å."}, "sites_and_saddles_in_PBEsol": {"lowest site": {"place": "0.3 Å from an hcp hollow (above an atom of the second layer)", "nearest_neighbours_A": "1 Co at 2.27, 2 Rh at 2.46", "height_over_the_clean_slab's_outermost_atom_A": 1.67, "most_displaced_atom_of_the_slab": "Co, by 0.20 Å", "adatom's_Bader_charge_e": -0.07, "adatom's_Hirshfeld_moment_muB_along_the_top_layer's": 1.0, "change_in_the_work_function_eV": -0.33, "atoms_around_the_adatom_A": "Rh 0.00 0.00 0.00; Co 1.26 0.73 -1.74; Rh -1.71 0.67 -1.63; Rh -0.27 -1.82 -1.63; Rh -0.24 2.92 -1.65; Rh 2.41 -1.67 -1.65; Rh -2.94 -1.70 -1.66; Rh -0.24 -0.14 -3.77; Rh 2.45 2.97 -1.66; Rh 3.80 0.64 -1.66"}, "saddle of the hop": {"energy_over_the_lowest_site_eV": 0.46, "place": "a bridge", "nearest_neighbours_A": "2 Rh at 2.38", "height_over_the_clean_slab's_outermost_atom_A": 1.87, "most_displaced_atom_of_the_slab": "Rh, by 0.14 Å", "adatom's_Bader_charge_e": -0.02, "adatom's_Hirshfeld_moment_muB_along_the_top_layer's": 0.62, "change_in_the_work_function_eV": -0.4, "adatom's_rough_share_of_the_motion_along_the_path": 0.94, "atoms_around_the_adatom_A": "Rh 0.00 0.00 0.00; Rh -0.73 1.27 -1.87; Rh 0.74 -1.27 -1.87; Rh -1.93 -1.11 -1.81; Co 2.02 1.16 -1.88; Co -3.32 1.19 -1.94; Co -0.63 -3.47 -1.94; Rh 0.71 3.52 -1.87; Rh 3.40 -1.14 -1.87; Rh 0.72 0.42 -4.00"}}, "clean_surface": {"work_function_eV": {"PBEsol": 5.21, "r²SCAN+rVV10": 5.08, "RPBE": 4.84}, "top_layer's_d_band_centre_from_the_Fermi_level_eV": {"PBEsol": {"Co": -1.38, "Rh": -1.79}}, "largest_Hirshfeld_moment_of_an_atom_muB": {"PBEsol": 1.82, "r²SCAN+rVV10": 2.25, "RPBE": 2.04}}, "free_atom": {"moment_muB": {"PBEsol": 3.0, "r²SCAN+rVV10": 3.0, "RPBE": 3.0}}, "notes_on_the_results": {"doubts": ["For the lowest site and clean slab, the program warned in PBEsol that it couldn't confirm the electronic state as the lowest."]}, "run_times": ["r²SCAN+rVV10 relaxation of a bulk metal in the DFT code (1 atoms): 9 s on 8 vCPUs (AMD EPYC).", "r²SCAN+rVV10 relaxation of a clean slab (64 atoms): 1,034 s on 16 vCPUs (AMD EPYC).", "PBEsol relaxation of a bulk metal in the DFT code (1 atoms): 8 s on 8 vCPUs (AMD EPYC).", "PBEsol relaxation of a clean slab, 2 runs (64 atoms): 79 to 564 s each on 16 vCPUs (AMD EPYC).", "search for sites and paths on the learned potential PET-OMat-S v1.0.0 (65 atoms): 221 s on 8 vCPUs (AMD EPYC).", "PBEsol single points that steer the search in the DFT code, 4 runs (65 atoms): 284 to 393 s each on 16 vCPUs (AMD EPYC).", "search for sites and paths on the learned potential PET-MAD-S v1.6.0, corrected to the DFT points so far, 2 runs (65 atoms): 417 to 443 s each on 8 vCPUs (AMD EPYC).", "PBEsol points that settle a minimum, and its search for lower states, in the DFT code (65 atoms): 543 s on 16 vCPUs (AMD EPYC).", "PBEsol points that settle a saddle, and its search for lower states, in the DFT code (65 atoms): 428 s on 16 vCPUs (AMD EPYC).", "PBEsol single point of a clean slab, with the search for lower states, in the DFT code (64 atoms): 433 s on 16 vCPUs (AMD EPYC).", "PBEsol states of a free atom in the DFT code (1 atoms): 15 s on 8 vCPUs (AMD EPYC).", "PBEsol single points for the adatom's vibrations in the DFT code, 2 runs (65 atoms): 326 to 388 s each on 16 vCPUs (AMD EPYC).", "r²SCAN+rVV10 single point of a clean slab, with the search for lower states, in the DFT code (64 atoms): 771 s on 16 vCPUs (AMD EPYC).", "r²SCAN+rVV10 states of a free atom in the DFT code (1 atoms): 51 s on 8 vCPUs (AMD EPYC).", "r²SCAN+rVV10 points that settle a minimum, and its search for lower states, in the DFT code (65 atoms): 1,132 s on 16 vCPUs (AMD EPYC).", "r²SCAN+rVV10 points that settle a saddle, and its search for lower states, in the DFT code (65 atoms): 2,596 s on 16 vCPUs (AMD EPYC).", "RPBE relaxation of a bulk metal in the DFT code (1 atoms): 8 s on 8 vCPUs (AMD EPYC).", "RPBE relaxation of a clean slab, 2 runs (64 atoms): 68 to 342 s each on 16 vCPUs (AMD EPYC).", "RPBE single point of a clean slab, with the search for lower states, in the DFT code (64 atoms): 325 s on 16 vCPUs (Intel Xeon).", "RPBE states of a free atom in the DFT code (1 atoms): 13 s on 8 vCPUs (AMD EPYC).", "RPBE points that settle a minimum, and its search for lower states, in the DFT code (65 atoms): 476 s on 16 vCPUs (AMD EPYC).", "RPBE points that settle a saddle, and its search for lower states, in the DFT code (65 atoms): 682 s on 16 vCPUs (AMD EPYC)."]}